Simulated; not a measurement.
{"formula": "C6H12N2O8S2", "space_group": "P-1", "property": "electric field gradients and quadrupole couplings", "method": {"name": "r²SCAN+rVV10", "program": "dft", "known_error": "In our tests on 74 crystals, 83 quadrupole couplings of various elements lay typically 10% from the measured ones, and within 25% four times in five, though small ones can be far off."}, "notes": ["The gradients are for atoms at rest. Vzz is the tensor's principal value of largest size. A coupling is the size of eQVzz/h, for the isotope's tabulated quadrupole moment Q (Stone, IAEA, INDC(NDS)-0833, 2021). A site's number counts its element's sites in the structure's order.", "Our tests had no ²H, and no ¹⁴N in a molecule. Where water or a CH₃, NH₃ or NH₄ group turns, a measured coupling is an average, and can be far smaller.", "The remaining notes are on the crystal's structure and ground state.", "In a crystal of molecules, the gap in r²SCAN+rVV10 was typically 35 to 45% narrower than by G₀W₀ in our tests."], "caution": "Some of these results are doubtful; see the notes after them.", "values": {"sites": {"C1": {"Vzz_1e21_V_per_m2": -3.12, "asymmetry": 0.48}, "C2": {"Vzz_1e21_V_per_m2": 2.38, "asymmetry": 0.13}, "C3": {"Vzz_1e21_V_per_m2": 2.82, "asymmetry": 0.24}, "C4": {"Vzz_1e21_V_per_m2": -3.13, "asymmetry": 0.52}, "C5": {"Vzz_1e21_V_per_m2": 3.44, "asymmetry": 0.19}, "C6": {"Vzz_1e21_V_per_m2": 2.72, "asymmetry": 0.25}, "H1": {"Vzz_1e21_V_per_m2": 2.79, "asymmetry": 0.05, "isotope": "2H", "quadrupole_coupling_size_MHz": 0.193, "highest_NQR_line_MHz": 0.147}, "H2": {"Vzz_1e21_V_per_m2": 2.75, "asymmetry": 0.03, "isotope": "2H", "quadrupole_coupling_size_MHz": 0.19, "highest_NQR_line_MHz": 0.144}, "H3": {"Vzz_1e21_V_per_m2": 2.72, "asymmetry": 0.04, "isotope": "2H", "quadrupole_coupling_size_MHz": 0.188, "highest_NQR_line_MHz": 0.143}, "H4": {"Vzz_1e21_V_per_m2": 2.75, "asymmetry": 0.09, "isotope": "2H", "quadrupole_coupling_size_MHz": 0.19, "highest_NQR_line_MHz": 0.147}, "H5": {"Vzz_1e21_V_per_m2": 2.77, "asymmetry": 0.16, "isotope": "2H", "quadrupole_coupling_size_MHz": 0.192, "highest_NQR_line_MHz": 0.151}, "H6": {"Vzz_1e21_V_per_m2": 2.85, "asymmetry": 0.07, "isotope": "2H", "quadrupole_coupling_size_MHz": 0.197, "highest_NQR_line_MHz": 0.151}, "H7": {"Vzz_1e21_V_per_m2": 2.56, "asymmetry": 0.05, "isotope": "2H", "quadrupole_coupling_size_MHz": 0.177, "highest_NQR_line_MHz": 0.135}, "H8": {"Vzz_1e21_V_per_m2": 2.87, "asymmetry": 0.04, "isotope": "2H", "quadrupole_coupling_size_MHz": 0.198, "highest_NQR_line_MHz": 0.151}, "H9": {"Vzz_1e21_V_per_m2": 2.87, "asymmetry": 0.07, "isotope": "2H", "quadrupole_coupling_size_MHz": 0.198, "highest_NQR_line_MHz": 0.152}, "H10": {"Vzz_1e21_V_per_m2": 2.68, "asymmetry": 0.04, "isotope": "2H", "quadrupole_coupling_size_MHz": 0.186, "highest_NQR_line_MHz": 0.141}, "H11": {"Vzz_1e21_V_per_m2": 2.84, "asymmetry": 0.06, "isotope": "2H", "quadrupole_coupling_size_MHz": 0.196, "highest_NQR_line_MHz": 0.15}, "H12": {"Vzz_1e21_V_per_m2": 2.16, "asymmetry": 0.22, "isotope": "2H", "quadrupole_coupling_size_MHz": 0.149, "highest_NQR_line_MHz": 0.12}, "O1": {"Vzz_1e21_V_per_m2": 12.8, "asymmetry": 0.15, "isotope": "17O", "quadrupole_coupling_size_MHz": 7.94, "highest_NQR_line_MHz": 2.37}, "O2": {"Vzz_1e21_V_per_m2": 13.1, "asymmetry": 0.12, "isotope": "17O", "quadrupole_coupling_size_MHz": 8.1, "highest_NQR_line_MHz": 2.42}, "O3": {"Vzz_1e21_V_per_m2": 13.3, "asymmetry": 0.22, "isotope": "17O", "quadrupole_coupling_size_MHz": 8.21, "highest_NQR_line_MHz": 2.44}, "O4": {"Vzz_1e21_V_per_m2": 15.0, "asymmetry": 0.89, "isotope": "17O", "quadrupole_coupling_size_MHz": 9.31, "highest_NQR_line_MHz": 2.51}, "O5": {"Vzz_1e21_V_per_m2": 14.7, "asymmetry": 0.75, "isotope": "17O", "quadrupole_coupling_size_MHz": 9.12, "highest_NQR_line_MHz": 2.51}, "O6": {"Vzz_1e21_V_per_m2": 12.8, "asymmetry": 0.09, "isotope": "17O", "quadrupole_coupling_size_MHz": 7.92, "highest_NQR_line_MHz": 2.37}, "O7": {"Vzz_1e21_V_per_m2": 13.3, "asymmetry": 0.07, "isotope": "17O", "quadrupole_coupling_size_MHz": 8.24, "highest_NQR_line_MHz": 2.47}, "O8": {"Vzz_1e21_V_per_m2": 12.9, "asymmetry": 0.15, "isotope": "17O", "quadrupole_coupling_size_MHz": 7.97, "highest_NQR_line_MHz": 2.38}, "N1": {"Vzz_1e21_V_per_m2": 2.5, "asymmetry": 0.19, "Vzz_axis": "towards a neighbouring C", "isotope": "14N", "quadrupole_coupling_size_MHz": 1.24, "highest_NQR_line_MHz": 0.988}, "N2": {"Vzz_1e21_V_per_m2": 2.51, "asymmetry": 0.17, "Vzz_axis": "towards a neighbouring C", "isotope": "14N", "quadrupole_coupling_size_MHz": 1.24, "highest_NQR_line_MHz": 0.984}, "S1": {"Vzz_1e21_V_per_m2": 4.62, "asymmetry": 0.23, "isotope": "33S", "quadrupole_coupling_size_MHz": 7.75, "highest_NQR_line_MHz": 3.91}, "S2": {"Vzz_1e21_V_per_m2": 4.91, "asymmetry": 0.43, "isotope": "33S", "quadrupole_coupling_size_MHz": 8.24, "highest_NQR_line_MHz": 4.25}}}, "structure": {"cell": {"a": 7.103, "b": 8.805, "c": 10.236, "alpha": 64.92, "beta": 86.34, "gamma": 76.13}, "sites": [["C", "2i", 0.2185, 0.153, 0.3046], ["C", "2i", 0.2174, 0.0087, 0.2825], ["C", "2i", 0.2458, 0.1437, 0.4407], ["C", "2i", 0.2436, 0.8519, 0.4026], ["C", "2i", 0.2719, 0.9846, 0.5586], ["C", "2i", 0.2706, 0.8372, 0.5406], ["H", "2i", 0.1026, 0.3249, 0.1018], ["H", "2i", 0.0932, 0.7163, 0.3461], ["H", "2i", 0.1314, 0.4179, 0.2086], ["H", "2i", 0.1957, 0.0178, 0.1754], ["H", "2i", 0.1962, 1.0152, 0.906], ["H", "2i", 0.248, 0.2581, 0.4552], ["H", "2i", 0.2712, 0.5879, 0.474], ["H", "2i", 0.2958, 0.9747, 0.6653], ["H", "2i", 0.2907, 0.7133, 0.6331], ["H", "2i", 0.3273, 0.3337, 0.1361], ["H", "2i", 0.322, 0.6856, 0.3018], ["H", "2i", 0.4074, 0.3596, 0.8623], ["O", "2i", 0.0247, 0.4977, 0.6747], ["O", "2i", 0.1082, 0.6861, 0.9853], ["O", "2i", 0.1429, 0.1911, 0.7572], ["O", "2i", 0.2282, 0.916, 0.0033], ["O", "2i", 0.2704, 0.3395, 0.8717], ["O", "2i", 0.3543, 0.3842, 0.6263], ["O", "2i", 0.3826, 0.623, 0.143], ["O", "2i", 0.416, 0.7442, 0.8825], ["N", "2i", 0.1936, 0.3187, 0.1794], ["N", "2i", 0.2327, 0.7012, 0.3809], ["S", "2i", 0.1957, 0.3547, 0.7254], ["S", "2i", 0.2848, 0.7342, 0.999]], "relaxed_in": "r²SCAN+rVV10", "starting_structure": "a measured one from the Crystallography Open Database"}, "ground_state": {"method": "r²SCAN+rVV10", "program": "dft", "energy_above_hull_meV_per_atom": 134, "magnetic_order": "none"}, "notes_on_the_results": {"notes": ["By Löwdin's projections, N1's p orbital along the axis of Vzz holds 1.26 electrons, and the two across it 1.41 each on average; N2's p orbital along the axis of Vzz holds 1.26 electrons, and the two across it 1.41 each on average. These counts move charge from anions to cations, so they compare only between sites with like neighbours, and to about 0.03 electron. In our tests an imbalance of under 0.2 electron followed the gradient poorly.", "Where the asymmetry is near 1, Vzz's sign and axis say little."]}, "run_times": {"this_property": ["r²SCAN+rVV10 single point with electric field gradients (60 atoms, 80 k-points): 22 s on 16 vCPUs (AMD EPYC).", "r²SCAN+rVV10 single point (60 atoms, 80 k-points): 28 s on 16 vCPUs (AMD EPYC).", "Together these used 13 vCPU-minutes."]}}